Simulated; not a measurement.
{"step": "C• + H₂ → C–H + H", "site": "a dangling bond on C, backed by three Si", "place": "0.7 Å into the 4H-SiC from interface 2, the C face, (000-1), of 4H-SiC under SiO₂", "stack": "SiO₂ on the polar faces of 4H-SiC (model 3)", "series": ["the step X• + H₂ → X–H + H (X is the site's own atom), at the dangling bonds in a stack of SiO₂ on the polar faces of 4H-SiC (model 3)"], "model": "The clean cell has 280 atoms and is 11.1 × 11.1 Å in the plane. It repeats 15 Å of 4H-SiC and 12 Å of amorphous SiO₂, with no vacuum. In the plane the 4H-SiC has r²SCAN's lattice constant (a = 3.078 Å). The film is one small, fully bonded network of about 2.2 g/cm³, which stands in for the glass. Interface 1 has 11 Si–O bonds to the film, with one C adatom on a hollow between three Si (the H3 site). Interface 2 has six C–Si and three C–O bonds to the film. The cell is one of 48 networks that were annealed by switching bonds under a model of springs, with eight H atoms on chosen sorts of site. The learned potential PET-MAD relaxed the lowest, and r²SCAN chose among eight for a low energy, a clean gap, a small field in the channel and a usual density. The cell was aged until 47 anneals and pushes with PET-MAD proposed nothing that r²SCAN put 0.01 eV lower. r²SCAN then relaxed its atoms and its period. A real interface has many local structures, and this is only one.", "method": "Plane-wave PAW DFT in our DFT code, with waves that fade out about a cutoff of 510 eV and end at 561, the one k-point (¼, ¼, ¼) and 0.01 eV of Gaussian smearing. A model of springs sketched routes for this step, with its possible partners and the sides from which they meet. A learned potential followed those, and proposed 2 routes. The meta-GGA r²SCAN took a single point at each one's top, and relaxed the ends of the lowest 1, with all atoms free in a fixed lattice. It ran a climbing-image nudged elastic band of five inner images on 1 of them. The screened hybrid HSE06 then relaxed that route's ends and band again. The values in the double range-separated hybrid HISS and the long-range corrected hybrid LC-ωPBE are single points on HSE06's structures. The values in r²SCAN+rVV10 and the GGA RPBE are single points on r²SCAN's structures. The periodic images of each stage's fitted dipole are removed by this study's own model of layered dielectrics. Every functional's start, top and end were solved with a search for lower electronic states. This is one step at one site of one model, and another mechanism can be lower. The energies have no vibrations, tunnelling or temperature.", "known_errors": "Against 10 measured activation energies of H₂'s reaction with dangling bonds and of the H's loss, with zero-point terms, HSE06 was 0.35 eV off on average (16% of their size). That missed our marks, but beat predicting no change between like cases. The others' mean misses were: HISS 0.36 eV (17%), r²SCAN 0.39 eV (18%). At the Si and Ge of a channel, its barriers counted from H₂ in the gas were on average 0.33 eV too low (21%), and its energies to free an H atom 0.48 eV too high (18%). Some of the measured barriers count from H₂ dissolved in the oxide, which could move that first error by 0.1 eV (6%) either way. Those are all in Si, SiGe, SiC or SiO₂, and no other material's, passivant's or step's energy was checked. In 162 cases drawn at random, a wider search from another seed found a top over 0.1 eV lower in r²SCAN for 11, by up to 1.05 eV (65% of its barrier). In 124 cases, VASP's r²SCAN barrier on the same structures differed by 0.01 eV on average (0.9%). A site alone was relaxed once from the clean stack's structure, with no search for lower forms. ", "conventions": "The reaction energy is the end's less the start's. Each is this route's own local minimum, with the reactants or the products side by side, and their lowest form can lie well under it. Atoms keep their numbers in the clean stack, but for added ones and the site's own H, which follow those, and z runs across the layers. Each near atom is given in one periodic image, so a bond may cross the cell's edge. An IAO charge is an atom's charge in our DFT code's intrinsic atomic orbitals.", "bonds_in_HSE06": {"broken": ["H281–H282"], "formed": ["C13–H281"]}, "barrier_eV": {"HSE06": 0.29, "HISS": 0.38, "LC-ωPBE": 0.37, "r²SCAN": 0.3, "r²SCAN+rVV10": 0.29, "RPBE": 0.29}, "reverse_barrier_eV": {"HSE06": 0.24, "HISS": 0.34, "LC-ωPBE": 0.4, "r²SCAN": 0.17, "r²SCAN+rVV10": 0.18, "RPBE": 0.09}, "reaction_energy_eV": {"HSE06": 0.04, "HISS": 0.04, "LC-ωPBE": -0.03, "r²SCAN": 0.13, "r²SCAN+rVV10": 0.12, "RPBE": 0.2}, "eV over the neutral dangling bond alone and H₂ in the gas": {"start": {"HSE06": 0.14, "HISS": 0.1, "LC-ωPBE": 0.13, "r²SCAN": 0.06, "r²SCAN+rVV10": -0.05, "RPBE": 0.36}, "top": {"HSE06": 0.42, "HISS": 0.49, "LC-ωPBE": 0.51, "r²SCAN": 0.36, "r²SCAN+rVV10": 0.24, "RPBE": 0.64}, "end": {"HSE06": 0.18, "HISS": 0.15, "LC-ωPBE": 0.11, "r²SCAN": 0.19, "r²SCAN+rVV10": 0.07, "RPBE": 0.56}}, "eV over the neutral passivated site alone and a free H atom": {"start": {"HSE06": 0.09, "HISS": 0.08, "LC-ωPBE": 0.17, "r²SCAN": -0.16, "r²SCAN+rVV10": -0.23, "RPBE": 0.07}, "top": {"HSE06": 0.38, "HISS": 0.47, "LC-ωPBE": 0.55, "r²SCAN": 0.14, "r²SCAN+rVV10": 0.06, "RPBE": 0.36}, "end": {"HSE06": 0.14, "HISS": 0.12, "LC-ωPBE": 0.15, "r²SCAN": -0.03, "r²SCAN+rVV10": -0.11, "RPBE": 0.27}}, "reaction_energy_between_the_separated_parts_eV": {"HSE06": 0.04, "HISS": 0.02, "LC-ωPBE": -0.04, "r²SCAN": 0.23, "r²SCAN+rVV10": 0.18, "RPBE": 0.28}, "agreement_of_the_functionals": {"spread_of_the_barrier": "0.09 eV, or 31% of HSE06's barrier", "all_give_the_reaction_energy_one_sign": false}, "paths": {"HSE06": {"distance_along_it_angstrom": [0.0, 0.37, 0.9, 1.37, 1.77, 2.27, 2.77], "uncorrected_energy_eV": [0.0, 0.01, 0.04, 0.13, 0.29, 0.07, 0.04], "lengths_angstrom": {"C13–H281": [2.7, 2.42, 2.13, 1.81, 1.36, 1.11, 1.1], "H281–H282": [0.74, 0.74, 0.75, 0.77, 0.92, 1.59, 1.84]}}, "r²SCAN": {"distance_along_it_angstrom": [0.0, 0.36, 0.89, 1.36, 1.76, 2.2, 2.66], "uncorrected_energy_eV": [0.0, 0.01, 0.04, 0.13, 0.3, 0.15, 0.13], "lengths_angstrom": {"C13–H281": [2.7, 2.42, 2.13, 1.81, 1.35, 1.12, 1.11], "H281–H282": [0.74, 0.74, 0.75, 0.77, 0.94, 1.52, 1.77]}}}, "hydrogen's_vibrations_in_r²SCAN": {"moving_atoms_with_all_others_held": ["H281", "H282"], "harmonic_modes_per_cm": {"start": [178, 276, 291, 346, 431, 4398], "top": ["1061i", 354, 375, 980, 999, 1451], "end": [169, 223, 458, 903, 919, 2761], "H₂ in the gas": [4437]}, "zero_point_energy_to_add_eV": {"barrier": {"H": -0.109, "D": -0.077}, "top_over_H₂_in_the_gas": {"H": -0.02, "D": -0.01}, "reverse_barrier": {"H": -0.079, "D": -0.056}, "reaction_energy": {"H": -0.03, "D": -0.021}}}, "rates": {"about": "Estimates as (kT/h) exp(−barrier/kT), with any zero-point term above, and with no entropy or tunnelling. They are for atoms that already lie as at that end, so the supply of a reactant isn't in them. A barrier under 0.15 eV has none, nor has a path with no top between its ends, or an end that is held or that lies over a dip. The isotope ratio is from the harmonic partition functions of the modes above. An error of 0.1 eV is a factor of 18 at 125 °C, and of 6 at 400 °C.", "forward at 125 °C": {"log10_per_second": {"HSE06": 10.6, "HISS": 9.5, "LC-ωPBE": 9.6, "r²SCAN": 10.5, "r²SCAN+rVV10": 10.6, "RPBE": 10.6}, "spread_in_decades": 1.1, "rate_over_that_with_D_for_every_moving_H": 4.4}, "forward at 400 °C": {"log10_per_second": {"HSE06": 11.8, "HISS": 11.1, "LC-ωPBE": 11.2, "r²SCAN": 11.7, "r²SCAN+rVV10": 11.8, "RPBE": 11.8}, "spread_in_decades": 0.7, "rate_over_that_with_D_for_every_moving_H": 2.8}, "reverse at 125 °C": {"log10_per_second": {"HSE06": 10.9, "HISS": 9.6, "LC-ωPBE": 8.9}, "spread_in_decades": 2.0, "rate_over_that_with_D_for_every_moving_H": 2.6}, "reverse at 400 °C": {"log10_per_second": {"HSE06": 11.9, "HISS": 11.2, "LC-ωPBE": 10.7}, "spread_in_decades": 1.2, "rate_over_that_with_D_for_every_moving_H": 2.0}}, "electrons_in_HSE06": {"gap of 4H-SiC, eV": 3.13, "start": {"iao_charges": {"H281": -0.01, "H282": 0.01, "C13": -0.83}, "hirshfeld_spins": {"C13": 0.6}, "localised orbitals over the valence edge of 4H-SiC": [{"eV": 2.37, "spin": "down", "filling": 0.0, "largest_shares": {"C13": 0.54}}]}, "top": {"iao_charges": {"H281": 0.08, "H282": 0.01, "C13": -0.9}, "hirshfeld_spins": {"H282": 0.35, "C13": 0.34, "H281": 0.08}, "localised orbitals over the valence edge of 4H-SiC": [{"eV": 0.04, "spin": "up", "filling": 1.0, "largest_shares": {"C13": 0.23, "H282": 0.23, "H281": 0.07, "C40": 0.04}}, {"eV": 2.77, "spin": "down", "filling": 0.0, "largest_shares": {"H282": 0.34, "C13": 0.28, "H281": 0.1}}]}, "end": {"iao_charges": {"H281": 0.19, "H282": 0.01, "C13": -0.99}, "hirshfeld_spins": {"H282": 0.74}, "localised orbitals over the valence edge of 4H-SiC": [{"eV": 4.12, "spin": "down", "filling": 0.0, "largest_shares": {"H282": 0.24}}]}}, "ends_in_HSE06": {"start": [{"atom": "H281", "bonds_angstrom": {"H282": 0.743}}, {"atom": "H282", "bonds_angstrom": {"H281": 0.743}}, {"atom": "C13", "bonds_angstrom": {"Si24": 1.835, "Si17": 1.838, "Si25": 1.841}, "bond_angles_degrees": [113.0, 114.8, 118.1]}], "end": [{"atom": "H281", "bonds_angstrom": {"C13": 1.101}}, {"atom": "H282", "bonds_angstrom": {}}, {"atom": "C13", "bonds_angstrom": {"H281": 1.101, "Si17": 1.863, "Si24": 1.863, "Si25": 1.869}, "bond_angles_degrees": [106.6, 108.3, 108.4, 109.0, 110.7, 113.5]}]}, "near_atoms_in_HSE06_angstrom": {"start": {"H282": [0.69, 0.0, -0.32], "H281": [-0.04, 0.12, -0.3], "C13": [-0.23, -0.21, 2.38], "O251": [-1.06, -2.57, -0.45], "O228": [-2.35, 1.56, -0.44], "O235": [2.41, -1.41, 0.82], "H189": [1.84, 2.0, 1.12], "O256": [-0.45, 2.17, -2.15], "O274": [-2.91, -0.93, -0.24], "O244": [1.75, 0.84, -2.53], "H188": [-1.03, 2.77, 1.17], "O224": [-0.6, -0.19, -3.13], "Si17": [1.48, 0.28, 2.81], "Si204": [0.3, 1.14, -3.12], "Si25": [-1.52, 1.04, 2.79], "Si24": [-0.59, -1.97, 2.75], "C3": [1.9, 2.0, 2.21], "C2": [2.71, -1.04, 2.22], "C14": [-1.06, 2.75, 2.26], "C6": [-2.32, -2.43, 2.14], "C32": [1.5, 0.28, 4.71], "C40": [-1.5, 1.03, 4.69], "C39": [-0.62, -1.95, 4.68]}, "top, those over 0.1 Å from the start": {"H282": [0.0, 0.0, 0.0], "H281": [-0.12, -0.1, 0.91], "C13": [-0.22, -0.2, 2.26]}, "end, those over 0.1 Å from the start": {"H282": [0.5, -0.21, -0.59], "H281": [-0.19, -0.18, 1.12], "C13": [-0.23, -0.2, 2.22]}}, "run_times": ["r²SCAN relaxation in our DFT code (280 atoms): 40 s on 16 vCPUs (AMD EPYC).", "r²SCAN single point with a search for lower states in our DFT code, 5 runs (279 to 281 atoms): 90 to 439 s each on 16 vCPUs (AMD EPYC, Intel Xeon).", "sketches of the reaction's routes from a model of springs: 4 s on 2 vCPUs (AMD EPYC).", "searches for saddles and their ends with a learned potential, and not DFT (281 atoms): 21 s on one shared H100.", "r²SCAN single point in our DFT code, 2 runs (281 atoms): 74 to 113 s each on 16 vCPUs (AMD EPYC, Intel Xeon).", "r²SCAN relaxation of a reaction's end in our DFT code, 3 runs (279 to 281 atoms): 109 to 596 s each on 16 vCPUs (AMD EPYC, Intel Xeon).", "r²SCAN elastic band in our DFT code (281 atoms): 1,379 s on 16 vCPUs (AMD EPYC 9R45).", "HSE06 relaxation in our DFT code (280 atoms): 263 s on 16 vCPUs (AMD EPYC).", "HSE06 single point with a search for lower states in our DFT code (280 atoms): 31 s on one H200.", "HSE06 relaxation of a reaction's end in our DFT code, 2 runs (279 to 281 atoms): 18 to 28 s each on one H100.", "HSE06 relaxation of a reaction's end in our DFT code (281 atoms): 499 s on 16 vCPUs (AMD EPYC).", "HSE06 elastic band in our DFT code (281 atoms): 177 s on one H100.", "HSE06 single point with a search for lower states in our DFT code, 4 runs (279 to 281 atoms): 637 to 1,154 s each on 32 vCPUs (AMD EPYC 9755, Intel Xeon).", "HISS single point with a search for lower states in our DFT code, 4 runs (279 to 281 atoms): 488 to 1,001 s each on 32 vCPUs (AMD EPYC, AMD EPYC 9755, Intel Xeon).", "HISS single point with a search for lower states in our DFT code (280 atoms): 70 s on one H200.", "RPBE single point with a search for lower states in our DFT code, 5 runs (279 to 281 atoms): 58 to 388 s each on 16 vCPUs (AMD EPYC, Intel Xeon).", "r²SCAN+rVV10 single point with a search for lower states in our DFT code, 5 runs (279 to 281 atoms): 174 to 457 s each on 16 vCPUs (Intel Xeon).", "LC-ωPBE single point with a search for lower states in our DFT code, 4 runs (279 to 281 atoms): 1,288 to 2,830 s each on 32 vCPUs (AMD EPYC, AMD EPYC 9755, Intel Xeon).", "LC-ωPBE single point with a search for lower states in our DFT code (280 atoms): 58 s on one H200.", "r²SCAN displacements of hydrogen in our DFT code, 3 runs (281 atoms): 449 to 705 s each on 16 vCPUs (AMD EPYC, Intel Xeon)."]}